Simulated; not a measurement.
{"formula": "In5Ga6Sn", "space_group": "C2/m", "property": "Mössbauer parameters", "of": {"nucleus": "119Sn"}, "method": {"name": "r²SCAN", "program": "dft", "known_error": "In our tests its isomer shifts missed 27 measured ones by 0.12 mm/s on average, and its splittings were typically a quarter off, and too large for tin(II)."}, "notes": ["The parameters are for atoms at rest. Velocities are for the γ ray of 23.87 keV. The splitting has the sign of eQVzz, for the excited level's tabulated quadrupole moment Q of −132 mb (Stone, IAEA, INDC(NDS)-0833, 2021).", "The isomer shift is against CaSnO₃ or SnO₂, from the density at the nucleus by a straight line that is fitted to the measured shifts of 27 sites. How well it ranks similar crystals hasn't been tested.", "Spin–orbit coupling is left out, which can move the gradients at and beside In and Sn. In our tests it moved some heavy elements' by next to nothing, and Bi's in Bi₂Se₃ by over half.", "The remaining notes are on the crystal's structure and ground state.", "r²SCAN puts grey tin, the reference for Sn, about 0.1 eV per atom too far below white tin, the metal (against the real difference in Mehl et al., arXiv:2010.07168). So a metal's formation energy can be about 0.1 eV too high for each Sn atom, as our fit to measured intermetallics also finds, with a wide scatter. That changes its energy above the hull only where elemental Sn is a competing phase."], "values": {"sites": {"Sn": {"isomer_shift_mm_per_s": 2.7, "quadrupole_splitting_mm_per_s": -0.48, "Vzz_1e21_V_per_m2": 5.75, "asymmetry": 0.18, "Vzz_axis": "along c"}}}, "structure": {"cell": {"a": 9.584, "b": 12.911, "c": 4.983, "beta": 119.57}, "sites": [["In", "2a", 0, 0, 0], ["In", "4g", 0, 0.3335, 0], ["In", "4h", 0, 0.1675, 0.5], ["Ga", "4i", 0.2489, 0, 0.7483], ["Ga", "8j", 0.2492, 0.166, 0.2549], ["Sn", "2d", 0, 0.5, 0.5]], "relaxed_in": "r²SCAN", "starting_structure": "a calculated one from the Alexandria database"}, "ground_state": {"method": "r²SCAN", "program": "dft", "energy_above_hull_meV_per_atom": 122, "magnetic_order": "none"}, "notes_on_the_results": {"notes": ["At Sn, a coarser mesh of k-points changes the quadrupole splitting by 0.04 mm/s.", "By Löwdin's projections, Sn's valence shell holds 1.48 s and 2.22 p electrons, of which the p orbital along the axis of Vzz holds 0.70 electrons, and the two across it 0.76 each on average. These counts move charge from anions to cations, so they compare only between sites with like neighbours, and to about 0.03 electron. In our tests an imbalance of under 0.2 electron followed the gradient poorly. In a few test crystals an s electron was worth about +3.6 mm/s of shift, and a p electron −0.4."]}, "run_times": {"this_property": ["r²SCAN single point with electric field gradients, 2 runs (12 atoms): 14 s (360 k-points) and 27 s (720 k-points) on 16 vCPUs (AMD EPYC).", "r²SCAN single point (12 atoms, 360 k-points): 22 s on 16 vCPUs (AMD EPYC).", "Together these used 17 vCPU-minutes."]}}